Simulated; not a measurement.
{"formula": "ZrMnZn17", "space_group": "R3m", "property": "magnetic ground state among collinear orders", "method": {"name": "r²SCAN", "program": "dft", "known_error": "On metals of V to Ni other than oxides and halides in our tests, it told rightly whether a magnet has a net moment or is an antiferromagnet in 82 of 96, made strong magnets' net moments 14% too large on average, and gave moments to 13 of 22 that have no magnetic order. Its competing phases and elements may have used any of our builds. Put on one zero, their energies agreed within 0.13 meV per atom in nine of ten, but about one magnetic run in fifty ended in another state."}, "notes": ["The moments are spins alone, and a site's is that within a sphere whose radius is about 0.4 of its atom's shortest bond.", "Moments that are too large can reverse the polarisation's sign, as they do in iron.", "In our tests r²SCAN made most magnetic metals' net moments too large, a few by over half. A weak moment can be several times too large, and even a large one may not be real."], "caution": "Some of these results are doubtful; see the notes after them.", "structure": {"cell": {"a": 8.669, "c": 12.973}, "sites": [["Zr", "3a", 0, 0, -0.0004], ["Mn", "3a", 0, 0, 0.2771], ["Zn", "3a", 0, 0, 0.565], ["Zn", "3a", 0, 0, 0.766], ["Zn", "9b", 0.1608, 0.8392, 0.1525], ["Zn", "9b", 0.1686, 0.8314, 0.5026], ["Zn", "9b", 0.1696, 0.8304, 0.8406], ["Zn", "18c", 0.0255, 0.351, 0.3317]], "relaxed_in": "r²SCAN", "starting_structure": "a calculated one from the Alexandria database"}, "values": {"magnetic_order": "ferromagnetic", "kind_of_order_is_decided_in_this_method": true, "net_moment_μB_per_formula_unit": 4.2, "magnetisation_T": 0.17, "site_moments_μB": {"Zr": 0.09, "Mn": 4.2}, "spin_polarisation_at_fermi_level_percent": -2, "list_of_orders": [{"order": "parallel spins", "energy_meV_per_magnetic_atom": 0}, {"order": "spins opposed in 1/6 of the Mn–Mn pairs at 6.61 Å", "energy_meV_per_magnetic_atom": 21}, {"order": "spins opposed in 1/3 of the Mn–Mn pairs at 6.61 Å", "energy_meV_per_magnetic_atom": 44}, {"order": "spins opposed in all of the Mn–Mn pairs at 6.61 Å", "energy_meV_per_magnetic_atom": 55}]}, "ground_state": {"method": "r²SCAN", "program": "dft", "energy_above_hull_meV_per_atom": 37}, "notes_on_the_results": {"notes": ["By their coarse meshes of k-points, the list's energies can be several meV off.", "The polarisation is averaged over about 0.1 eV, and is negative since it favours the minority spin.", "This is the lowest state found from five collinear starts. The list's distances and energies, per Mn, are from rougher runs with fewer k-points, on the structure relaxed from parallel spins. With the two compared states relaxed and with the full k-points, the best other state of short period (spins opposed in 1/3 of the pairs at 6.61 Å) lies 29 meV per Mn higher. An order that turns over less often, as with two layers up and two down, or unevenly, as with one spin in four, lies closer to parallel spins, at +15.5 meV per Mn with the full k-points, but isn't counted as the best other state. The list leaves out further states, from +62 up."]}}